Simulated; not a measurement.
{"formula": "Sr2Pt4Sb3As", "space_group": "P-4m2", "property": "orbital make-up of the electronic states", "method": {"name": "r²SCAN, with Löwdin's projections of the states", "program": "our DFT code", "known_error": "In our tests on 61 crystals, our DFT code and VASP agreed within 0.05 eV on a centre and 1 point on a share nine times in ten, but another choice of orbitals often changes a share by 10 to 60% of itself, and typically moves a centre by 0.1 eV, or by 0.3 for an early metal's d and 0.7 for a metal's p."}, "notes": ["Our DFT code projects the states on free atoms' orbitals, made orthogonal by Löwdin's method, and our own script averages over energy, so counts and shares are approximate.", "A shell's centre is the mean energy of the middle 80% of its filled states, over all its element's atoms, and its marks are the means around their 10% and 90% points. Its count includes its share of the bonds, so a formally empty shell has one too.", "Energies are from the Fermi level, and states are counted down to −12 eV, or −17 for Sb 5s, Sb 5p, As 4s and As 4p. A shell may have gaps between its marks, so its centre is a mean and needn't be a level. Weight in a distant band can pull a mark far out, and the centre too.", "Densities of states are of both spins, and are converged to about 5%, except beside narrow peaks and in dips. Those at the Fermi level are averaged over about 0.1 eV, so beside a steep edge they take in its tail.", "The rest of the states lies in shells that aren't named, such as most elements' outer s, or in no orbital, as between the atoms. Most metals' empty p shells aren't projected on, so their neighbours' counts and shares take in part of that weight.", "The empty d shell of Sr is projected on for the shares, and not for the counts.", "The d shell of Sr is wide enough to take in part of the neighbours' states, so its weight at the Fermi level can be too high.", "These states are calculated without spin–orbit coupling, which would split Pt 5d and Sb 5p."], "structure": {"cell": {"a": 4.656, "c": 10.427}, "sites": [["Sr", "2g", 0, 0.5, 0.2499], ["Pt", "1a", 0, 0, 0], ["Pt", "1b", 0.5, 0.5, 0], ["Pt", "2g", 0, 0.5, 0.6172], ["Sb", "1c", 0.5, 0.5, 0.5], ["Sb", "2g", 0, 0.5, 0.8699], ["As", "1d", 0, 0, 0.5]], "relaxed_in": "r²SCAN", "starting_structure": "a calculated one from the Alexandria database"}, "values": {"filled_shells": {"Pt 5d": {"electrons_per_atom": 9.1, "centre_eV": -3.52, "lower_mark_eV": -5.3, "upper_mark_eV": -1.6}, "Sb 5s": {"electrons_per_atom": 1.7, "centre_eV": -10.04, "lower_mark_eV": -11.3, "upper_mark_eV": -3.4}, "Sb 5p": {"electrons_per_atom": 3.6, "centre_eV": -3.88, "lower_mark_eV": -6.2, "upper_mark_eV": -0.6}, "As 4s": {"electrons_per_atom": 1.8, "centre_eV": -11.15, "lower_mark_eV": -12.7, "upper_mark_eV": -3.3}, "As 4p": {"electrons_per_atom": 3.7, "centre_eV": -3.9, "lower_mark_eV": -6.7, "upper_mark_eV": -0.9}}, "states_at_the_fermi_level_per_eV_per_atom": 0.47, "mean_states_per_eV_per_atom_in_ranges_from_the_fermi_level": {"−1.5 to 0 eV": 0.54, "−0.3 to 0 eV": 0.54, "0 to 0.3 eV": 0.39, "0 to 1.5 eV": 0.33}, "shares_at_the_fermi_level_percent": {"Pt 5d": 31, "Sb 5p": 29, "Sr 4d": 15, "As 4p": 10, "Sb 5s": 4, "As 4s": 1, "the rest": 9}, "states_at_the_fermi_level_per_eV_per_atom_of_its_element": {"Sr 4d": 0.36, "Pt 5d": 0.36, "Sb 5s": 0.061, "Sb 5p": 0.46, "As 4s": 0.066, "As 4p": 0.47}}, "ground_state": {"method": "r²SCAN", "program": "our DFT code", "energy_above_hull_meV_per_atom": 26, "magnetic_order": "none"}, "notes_on_the_results": {"notes": ["Within 1.5 eV of the Fermi level the density of states, per eV and atom and averaged over about 0.1 eV, is highest (0.76) at −1.05 eV. Within 1.5 eV of the Fermi level it is lowest (0.26) at +0.65 eV."]}, "run_times": {"this_property": ["Our DFT code, r²SCAN single point with density of states, 2 runs (10 atoms, 256 k-points, 1,372-point k-mesh for the density of states): 32 to 37 s each on 16 vCPUs (AMD EPYC).", "Of these, the runs added for the analysis of the shells (methods run: r²SCAN) used 8.5 vCPU-minutes.", "Of these, the runs added for the analysis of the Fermi level (methods run: r²SCAN) used 9.9 vCPU-minutes.", "A calculation may also rest on runs that weren't added for it."]}}